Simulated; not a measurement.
{"formula": "NH4InBr3", "space_group": "P-1", "property": "orbital make-up of the electronic states", "method": {"name": "r²SCAN+rVV10, with Löwdin's projections of the states", "program": "our DFT code", "known_error": "In our tests on 61 crystals, our DFT code and VASP agreed within 0.05 eV on a centre and 1 point on a share nine times in ten, but another choice of orbitals often changes a share by 10 to 60% of itself, and typically moves a centre by 0.1 eV, or by 0.3 for an early metal's d and 0.7 for a metal's p."}, "notes": ["Our DFT code projects the states on free atoms' orbitals, made orthogonal by Löwdin's method, and our own script averages over energy, so counts and shares are approximate.", "A shell's centre is the mean energy of the middle 80% of its filled states, over all its element's atoms, and its marks are the means around their 10% and 90% points. Its count includes its share of the bonds, so a formally empty shell has one too.", "What a shell has below the lowest energy that is counted, as in the 2s bands of N, O and F, is left out, so its count can be short.", "Energies are from the valence-band top, and states are counted down to −12 eV, or −17 for In 5s. A shell may have gaps between its marks, so its centre is a mean and needn't be a level. Weight in a distant band can pull a mark far out, and the centre too.", "The shares of the highest filled and the lowest empty state are means over any states that are degenerate with them. Those within 0.3 eV can differ, since a flatter band nearby can outweigh that state.", "The rest of the states lies in shells that aren't named, such as most elements' outer s, or in no orbital, as between the atoms.", "These states are calculated without spin–orbit coupling, which would split Br 4p and In 5p.", "The remaining notes are on the crystal's structure and ground state.", "The gap in r²SCAN+rVV10 is typically 20 to 30% too narrow, by our tests."], "structure": {"cell": {"a": 7.507, "b": 7.904, "c": 12.682, "alpha": 98.03, "beta": 90.11, "gamma": 90.98}, "sites": [["N", "2i", 0.2344, 0.3912, 0.1004], ["N", "2i", 0.2556, 0.7485, 0.4453], ["H", "2i", 0.1498, 0.6647, 0.4278], ["H", "2i", 0.1688, 0.3328, 0.0332], ["H", "2i", 0.1738, 0.3638, 0.1688], ["H", "2i", 0.2112, 0.8654, 0.4793], ["H", "2i", 0.23, 0.5209, 0.1002], ["H", "2i", 0.3225, 0.7605, 0.3757], ["H", "2i", 0.3404, 0.6994, 0.4972], ["H", "2i", 0.3665, 0.3571, 0.0985], ["In", "2i", 0.2609, 0.9307, 0.7508], ["In", "2i", 0.271, 0.4209, 0.7386], ["Br", "2i", 0.0022, 0.5932, 0.6664], ["Br", "2i", 0.0421, 0.2536, 0.8545], ["Br", "2i", 0.2223, 0.1787, 0.5647], ["Br", "2i", 0.3124, 0.6554, 0.9151], ["Br", "2i", 0.4567, 0.7664, 0.2042], ["Br", "2i", 0.4951, 0.3918, 0.3564]], "relaxed_in": "r²SCAN+rVV10", "starting_structure": "a calculated one from the Alexandria database"}, "values": {"filled_shells": {"N 2p": {"electrons_per_atom": 4.2, "centre_eV": -9.07, "lower_mark_eV": -9.2, "upper_mark_eV": -8.6}, "H 1s": {"electrons_per_atom": 0.5, "centre_eV": -9.06, "lower_mark_eV": -9.2, "upper_mark_eV": -7.8}, "In 5s": {"electrons_per_atom": 1.4, "centre_eV": -3.41, "lower_mark_eV": -7.9, "upper_mark_eV": -0.1}, "In 5p": {"electrons_per_atom": 0.8, "centre_eV": -3.11, "lower_mark_eV": -3.9, "upper_mark_eV": -2.0}, "Br 4p": {"electrons_per_atom": 5.4, "centre_eV": -2.22, "lower_mark_eV": -3.8, "upper_mark_eV": -1.3}}, "shares_within_0.3_eV_of_the_valence_band_top_percent": {"Br 4p": 53, "In 5s": 45, "the rest": 1}, "shares_within_0.3_eV_of_the_conduction_band_bottom_percent": {"In 5s": 49, "Br 4p": 40, "In 5p": 1, "H 1s": 1, "the rest": 9}, "shares_of_the_highest_filled_state_percent": {"Br 4p": 55, "In 5s": 43, "the rest": 1}, "shares_of_the_lowest_empty_state_percent": {"In 5s": 48, "Br 4p": 37, "H 1s": 3, "the rest": 11}}, "ground_state": {"method": "r²SCAN+rVV10", "program": "our DFT code", "energy_above_hull_meV_per_atom": 24, "magnetic_order": "none"}, "notes_on_the_results": {"notes": ["The remaining notes are on the crystal's structure and ground state.", "The crystal's relaxation began in space group P1 with 36 atoms in the primitive cell, and ended within 0.03 Å of the higher symmetry of space group P-1."]}, "run_times": {"this_property": ["Our DFT code, r²SCAN+rVV10 single point with density of states (36 atoms, 48 k-points, 280-point k-mesh for the density of states): 2.7 min on 16 vCPUs (AMD EPYC)."]}}